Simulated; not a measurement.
{"formula": "Dy2Ni3B6", "space_group": "Cmmm", "property": "plasma frequency and Fermi velocity", "method": {"name": "r²SCAN", "program": "Our DFT code and BoltzTraP2 26.3.1", "known_error": "In our tests on 28 metals, its plasma frequencies missed the measured ones by 13% in the median and were mostly too high, most of all in the magnets Fe and FeSn, at 1.7 and 2.6 times the measured."}, "notes": ["BoltzTraP2 interpolated the bands from 765 irreducible k-points. The sums over the Fermi surface are at 300 K, without spin–orbit coupling. The plasma frequency is Drude's, unscreened. All electrons are taken to have one mean free path λ, which isn't calculated. Correlations that make electrons heavier are left out.", "These are the figures of the magnetic order that is given, and can change much with that order.", "The remaining notes are on the crystal's structure and ground state.", "Dy is calculated as trivalent, with its 4f electrons held in the core, so their moment and levels are left out. Its PAW file is pslibrary's, regenerated with an added f projector that was set by agreement with VASP."], "caution": "The crystal's structure or ground state is in some doubt; see the notes after the results.", "values": {"plasma_frequency_eV": 3.31, "rms_fermi_velocity_1e5_m_per_s": 3.78, "resistivity_times_mean_free_path_1e-16_ohm_m2": 18.6, "lowest_plasma_frequency_eV": 2.76, "highest_plasma_frequency_eV": 3.6, "resistivity_times_mean_free_path_along_best_axis_1e-16_ohm_m2": 16.0, "resistivity_times_mean_free_path_along_worst_axis_1e-16_ohm_m2": 24.7, "spin_polarisation_of_current_percent": 8}, "structure": {"cell": {"a": 7.694, "b": 8.627, "c": 3.455}, "sites": [["Dy", "4i", 0, 0.2249, 0], ["Ni", "2c", 0.5, 0, 0.5], ["Ni", "4g", 0.2736, 0, 0], ["B", "4h", 0.1133, 0, 0.5], ["B", "8q", 0.2344, 0.3508, 0.5]], "relaxed_in": "r²SCAN", "starting_structure": "a calculated one from the Materials Project"}, "ground_state": {"method": "r²SCAN", "program": "our DFT code", "energy_above_hull_meV_per_atom": 4, "magnetic_order_without_4f_moments": "ferromagnetic", "kind_of_order_is_decided_in_this_method": false}, "notes_on_the_results": {"notes": ["The plasma frequency is 3.60 eV along c, 3.51 along b and 2.76 along a, with a root mean square of 3.31.", "The resistivity times λ is 16.0 × 10⁻¹⁶ Ω m² along b, 17.1 along c and 24.7 along a, with a harmonic mean of 18.6.", "The mean plasma frequency is 2.44 eV for the majority spin and 2.24 eV for the minority spin, which add in squares. In these sums the two spins have 0.19 and 0.12 states per eV and atom, with root-mean-square velocities of 3.57 and 4.07 × 10⁵ m/s. With one relaxation time, the current's spin polarisation is 8%, in favour of the majority spin.", "The remaining notes are on the crystal's structure and ground state.", "The magnetic order is undecided, since the lowest states are too close to rank with confidence. DFT often gives a metal weak moments, outside its 4f shells, that the real one lacks, so this one's may not be real."]}, "run_times": {"this_property": ["Our DFT code, r²SCAN single point with band energies, 5 runs (11 atoms, 840 k-points, spin-polarised): from 18 s (bands at 118 k-points) to 31 s (bands at 320 k-points) on 16 vCPUs (AMD EPYC), summing to 2.0 min.", "BoltzTraP2, band interpolation and Boltzmann transport, 3 runs (11 atoms, 10 bands): from 8 s (118 irreducible k-points) to 9 s (765 irreducible k-points) on 4 vCPUs (AMD EPYC), summing to 26 s.", "Together these used 34 vCPU-minutes."]}}